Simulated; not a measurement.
{"formula": "SrSnSi3O9", "space_group": "P-6c2", "property": "surface energy and band edges", "of": {"face": "(0 0 0 1)", "termination": "half a plane of SrSn, with 3 O at 1.12 Å beneath it as cut"}, "method": {"name": "r²SCAN on a slab, with HSE06 for the band edges that are marked so", "program": "dft", "known_error": "In our tests on ten faces, ionisation energies were on average 0.4 eV off in HSE06 and 0.8 in r²SCAN, and up to 1.1 and 1.7 too low (MgO), and seven faces' affinities 0.3 and 0.4 eV off on average, and up to 0.9 and 1.2; the surface energy is untested."}, "notes": ["The band edges are the crystal's own, and leave out the face's states in the gap.", "The cut leaves half of one plane on each side, and a face that ends in a whole plane can have very different values.", "The cut breaks 7.9 Sn–O (2.05 Å) and 7.9 Sr–O (2.64 Å) bonds per nm², for the two new faces together.", "The slab is bare and stoichiometric. A learned potential (PET-OMat) chose its cut and starting positions, from which r²SCAN relaxed it, with its middle held. A reconstruction may have been missed.", "The values leave out spin–orbit coupling.", "The remaining notes are on the crystal's structure and ground state.", "The gap in r²SCAN is typically 20 to 30% too narrow, by our tests."], "caution": "Some of these results are doubtful; see the notes after them.", "values": {"surface_energy_J_per_m2": 1.71, "ionisation_energy_eV": 6.65, "electron_affinity_eV": 2.08, "ionisation_energy_hse06_eV": 7.47, "electron_affinity_hse06_eV": 1.74, "gap_at_face_eV": 3.9, "filled_surface_states_above_valence_top_eV": 0.67, "tensile_surface_stress_averaged_over_directions_N_per_m": 0.3, "outer_atoms_move_out_from_slab_middle_A": {"Sr": -0.69, "Sn": 0.06}}, "structure": {"cell": {"a": 6.614, "c": 9.902}, "sites": [["Sr", "2a", 0, 0, 0], ["Sn", "2c", "1/3", "2/3", 0], ["Si", "6k", 0.4379, 0.0497, 0.25], ["O", "6k", 0.4157, 0.2852, 0.25], ["O", "12l", 0.0873, 0.3969, 0.1135]], "relaxed_in": "r²SCAN", "starting_structure": "a guess, made by putting other elements into another crystal's structure, and relaxing or resizing it with learned potentials", "slab": {"atoms": 168, "thickness_A": 29.7, "surface_cell": {"a": 6.61, "b": 11.46, "gamma": 90.0}}}, "ground_state": {"method": "r²SCAN", "program": "dft", "energy_above_hull_meV_per_atom": 0, "magnetic_order": "none"}, "notes_on_the_results": {"notes": ["Relaxing forms new O–O bonds of 1.47 Å.", "It moves O atoms by up to 1.2 Å, so the values are of a face that has rearranged, and may no longer end as it was cut."]}, "run_times": {"this_property": ["The learned potential PET-OMat, first guess at the structure, which DFT may not use (28 atoms): 7 s on 4 vCPUs (Intel Xeon).", "The learned potential PET-OMat, screening and relaxations of candidate slabs, 6 runs: from 2.2 min (at most 128 atoms, 1 face) to 10 min (at most 128 atoms, 9 faces) on 16 vCPUs (Intel Xeon), summing to 28 min.", "r²SCAN single point, 18 runs: from 27 s (56 atoms, 24 k-points) to 16 min (140 atoms, 45 k-points, cell with vacuum) on 16 vCPUs (Intel Xeon), summing to 76 min.", "r²SCAN single point, 4 runs (28 atoms): from 50 s (60 k-points) to 67 s (99 k-points) on 4 vCPUs (Intel Xeon), summing to 3.7 min.", "r²SCAN relaxation in a fixed cell, 4 runs (cell with vacuum): from 74 s (112 atoms, 6 k-points, 6 steps) to 6.5 min (168 atoms, 6 k-points, 11 steps) on 16 vCPUs (Intel Xeon), summing to 14 min.", "r²SCAN single point with band energies, 2 runs (168 atoms, cell with vacuum): 6.4 min (8 k-points, bands at 14 k-points) and 9.3 min (9 k-points, bands at 12 k-points) on 16 vCPUs (Intel Xeon).", "r²SCAN single point with band energies, 2 runs (28 atoms, bands at 1 k-point): 18 s (18 k-points) and 20 s (48 k-points) on 4 vCPUs (Intel Xeon).", "HSE06 single point with band energies (28 atoms, 18 k-points, bands at 1 k-point): 30 s on 16 vCPUs (AMD EPYC).", "HSE06 single point, 2 runs (112 atoms, 4 k-points, cell with vacuum): 6.5 to 11 min each on 16 vCPUs (Intel Xeon).", "Together these used 41 vCPU-hours.", "These runs were for 6 cuts of its faces together."]}}